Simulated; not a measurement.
{"formula": "GdMnCl6", "space_group": "C2", "property": "magnetic ground state among collinear orders", "method": {"name": "r²SCAN+U+rVV10 (U = 1.7 eV on Mn)", "program": "dft", "known_error": "On oxides and halides with a U in our tests, it told rightly whether a magnet has a net moment or is an antiferromagnet in 158 of 184, missed measured ordered moments by 0.3 μB on average, and gave an order to 10 of 11 that really have none. Its competing phases and elements may have used any of our builds. Put on one zero, their energies agreed within 0.13 meV per atom in nine of ten, but about one magnetic run in fifty ended in another state."}, "notes": ["The moments are spins alone, and a site's is that within a sphere whose radius is about 0.4 of its atom's shortest bond.", "A label such as Cl1 counts that element's sites, in the structure's order.", "In our tests on five chlorides and bromides, the gap in r²SCAN with a U was up to 1.5 eV too narrow."], "caution": "Some of these results are doubtful; see the notes after them.", "structure": {"cell": {"a": 6.359, "b": 11.506, "c": 6.085, "beta": 108.54}, "sites": [["Gd", "2a", 0, 0, 0], ["Mn", "2a", 0, 0.3228, 0], ["Cl", "4c", 0.2254, 0.3237, 0.773], ["Cl", "4c", 0.2299, 0.1702, 0.253], ["Cl", "4c", 0.2336, 0.4714, 0.2537]], "relaxed_in": "r²SCAN+U+rVV10 (U = 1.7 eV on Mn)", "starting_structure": "a calculated one from the Open Quantum Materials Database"}, "values": {"magnetic_order": "ferrimagnetic", "kind_of_order_is_decided_in_this_method": false, "net_moment_μB_per_formula_unit": 3.0, "magnetisation_T": 0.17, "site_moments_μB": {"Gd": 6.93, "Mn": -3.77, "Cl1": 0.06}, "list_of_orders": [{"order": "the ground state's order (spins opposed in none of the Mn–Mn pairs at 6.08 Å, none at 6.37 Å, none at 6.59 Å and all of the Gd–Mn pairs at 3.73 Å)", "energy_meV_per_magnetic_atom": -2.1}, {"order": "spins opposed in all of the Mn–Mn pairs at 6.08 Å, none at 6.37 Å, all at 6.59 Å and all of the Gd–Mn pairs at 3.73 Å", "energy_meV_per_magnetic_atom": -1.9}, {"order": "spins opposed in none of the Mn–Mn pairs at 6.08 Å, all at 6.37 Å, half at 6.59 Å and all of the Gd–Mn pairs at 3.73 Å", "energy_meV_per_magnetic_atom": -1.8}, {"order": "parallel spins", "energy_meV_per_magnetic_atom": 0}]}, "ground_state": {"method": "r²SCAN+U+rVV10", "program": "dft", "energy_above_hull_meV_per_atom": 59}, "notes_on_the_results": {"notes": ["By their coarse meshes of k-points, the list's energies can be several meV off.", "The magnetic order is undecided, since the lowest states are too close to rank with confidence. One of them has opposed spins and no net moment, and the values are for another. Spins are opposed in all of the Gd–Mn pairs at 3.71 Å and in all at 3.78 Å.", "This is the lowest state found from 12 collinear starts. The list's distances and energies, per Gd or Mn atom, are from rougher runs with fewer k-points, on the structure relaxed from parallel spins. With the two compared states relaxed and with the full k-points, this state lies 2.3 meV per Gd or Mn atom below parallel spins. The gap depends on the order: in r²SCAN+U+rVV10 and on the same k-points, another state, with opposed spins and no net moment, has a gap that is 0.12 eV wider. The list leaves out further states, from −1.3 up.", "The electrons with a U may settle in several states, and this is the lowest that a search found in this cell."]}}